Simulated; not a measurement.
{"series": "S on Te's site in different crystals", "what_changes": "the host, in order of its band gap", "about": "These values are gathered from the members' own records, and the series may have further members that aren't given here. A pair of members is compared in the methods that have both. The methods disagree on it if two put it in opposite orders, each by more than any stated margin, and it's otherwise too close to tell if one is within that margin. Signs are counted likewise. A percentage is null where the mean size is within the margin. Agreement between methods doesn't show that they're right.", "quantities": [{"quantity": "formation energy from the elements at 0 K, with the Fermi level in mid-gap, in eV", "methods_and_checks": ["The guest comes from its element at 0 K, and any atom that it replaces returns to its own, so no compound limits their chemical potentials. The Fermi level is in the middle of HSE06's gap, and each method has its own lowest charge there. The elements have r²SCAN's structures and magnetic orders in each method, but for weak moments and moves worth under 0.05 eV, and any change that r²SCAN found in a larger supercell is added in each. Unless it's noted otherwise, the r²SCAN and rev-vdW-DF2 values are VASP's, shifted by our DFT code's difference from it on single points in r²SCAN. The HSE06 value comes from the same code and supercells as its levels, with no dispersion forces. The rev-vdW-DF2 value comes from single points in VASP on r²SCAN's structures and spins, at each charge within 0.5 eV of the lowest in r²SCAN. HSE06's and rev-vdW-DF2's formation energies haven't been checked against measurements."], "members": [{"member": "Sb2Te3 (R-3m)", "r²SCAN+rVV10": 0.05, "HSE06": 0.11, "rev-vdW-DF2": -0.05}, {"member": "Te (P3_121)", "r²SCAN+rVV10": 0.23, "HSE06": 0.29, "rev-vdW-DF2": 0.2}, {"member": "BiSbTe3 (P2/m)", "r²SCAN+rVV10": 0.0, "HSE06": 0.04, "rev-vdW-DF2": -0.08}, {"member": "GeTe (R3m)", "r²SCAN+rVV10": -0.12, "HSE06": -0.04, "rev-vdW-DF2": -0.2}, {"member": "Bi3SbTe6 (R-3m)", "r²SCAN+rVV10": -0.01, "HSE06": 0.04, "rev-vdW-DF2": -0.06}, {"member": "Bi2Te3 (R-3m)", "r²SCAN+rVV10": 0.0, "HSE06": 0.07, "rev-vdW-DF2": -0.06}, {"member": "MoTe2 (P6_3/mmc)", "r²SCAN+rVV10": -0.86, "HSE06": -0.73, "rev-vdW-DF2": -0.84}, {"member": "CdTe (F-43m)", "r²SCAN+rVV10": -0.31, "HSE06": -0.24, "rev-vdW-DF2": -0.42}, {"member": "ZnTe (F-43m)", "r²SCAN+rVV10": -0.49, "HSE06": -0.52, "rev-vdW-DF2": -0.65}, {"member": "Mg3CdTe4 (P-43m)", "r²SCAN+rVV10": -0.78, "HSE06": -0.68, "rev-vdW-DF2": -0.91}], "agreement": {"margin": 0.1, "all methods": {"on_each_member's_sign": {"agree": 5, "disagree": 0, "too_close_to_tell": 5}, "on_each_pair's_order": {"agree": 36, "disagree": 0, "too_close_to_tell": 9}}, "HSE06 against r²SCAN+rVV10": {"on_each_member's_sign": {"agree": 5, "disagree": 0, "too_close_to_tell": 5}, "on_each_pair's_order": {"agree": 36, "disagree": 0, "too_close_to_tell": 9}, "mean_difference": 0.063, "mean_absolute_difference_as_percent_of_the_mean_size": 24.2, "mean_absolute_difference_in_changes_between_members_as_percent_of_their_mean_size": 10.7}, "rev-vdW-DF2 against r²SCAN+rVV10": {"on_each_member's_sign": {"agree": 6, "disagree": 0, "too_close_to_tell": 4}, "on_each_pair's_order": {"agree": 38, "disagree": 0, "too_close_to_tell": 7}, "mean_difference": -0.078, "mean_absolute_difference_as_percent_of_the_mean_size": 28.8, "mean_absolute_difference_in_changes_between_members_as_percent_of_their_mean_size": 14.3}}}]}